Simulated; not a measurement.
{"formula": "C14H18HgI2N2", "space_group": "P-1", "property": "orbital make-up of the electronic states", "method": {"name": "r²SCAN+rVV10, with Löwdin's projections of the states", "program": "our DFT code", "known_error": "In our tests on 61 crystals, our DFT code and VASP agreed within 0.05 eV on a centre and 1 point on a share nine times in ten, but another choice of orbitals often changes a share by 10 to 60% of itself, and typically moves a centre by 0.1 eV, or by 0.3 for an early metal's d and 0.7 for a metal's p."}, "notes": ["Our DFT code projects the states on free atoms' orbitals, made orthogonal by Löwdin's method, and our own script averages over energy, so counts and shares are approximate.", "A shell's centre is the mean energy of the middle 80% of its filled states, over all its element's atoms, and its marks are the means around their 10% and 90% points. Its count includes its share of the bonds, so a formally empty shell has one too.", "What a shell has below the lowest energy that is counted, as in the 2s bands of N, O and F, is left out, so its count can be short.", "Energies are from the valence-band top, and states are counted down to −12 eV, or −17 for Hg 5d. A shell may have gaps between its marks, so its centre is a mean and needn't be a level. Weight in a distant band can pull a mark far out, and the centre too.", "The shares of the highest filled and the lowest empty state are means over any states that are degenerate with them. Those within 0.3 eV can differ, since a flatter band nearby can outweigh that state.", "The rest of the states lies in shells that aren't named, such as most elements' outer s, or in no orbital, as between the atoms. Most metals' empty p shells aren't projected on, so their neighbours' counts and shares take in part of that weight.", "These states are calculated without spin–orbit coupling, which would split Hg 5d and I 5p.", "The remaining notes are on the crystal's structure and ground state.", "In a crystal of molecules, the gap in r²SCAN+rVV10 was typically 35 to 45% narrower than by G₀W₀ in our tests.", "With spin–orbit coupling a gap in r²SCAN+rVV10 is usually too narrow, so it needn't be nearer the real one than the gap without."], "caution": "The crystal's structure or ground state is in some doubt; see the notes after the results.", "structure": {"cell": {"a": 8.149, "b": 9.176, "c": 12.288, "alpha": 76.04, "beta": 87.5, "gamma": 75.54}, "sites": [["N", "2i", 0.0367, 0.2801, 0.0573], ["N", "2i", 0.0664, 0.074, 0.3273], ["H", "2i", 0.0264, 0.6605, 0.4601], ["H", "2i", 0.0372, 0.9021, 0.1802], ["H", "2i", 0.1922, 0.8515, 0.6571], ["H", "2i", 0.2229, 0.639, 0.9358], ["H", "2i", 0.2748, 0.9504, 0.8461], ["H", "2i", 0.289, 0.1522, 0.4686], ["H", "2i", 0.2928, 0.1932, 0.0413], ["H", "2i", 0.3288, 0.1275, 0.79], ["H", "2i", 0.3234, 0.9836, 0.3181], ["H", "2i", 0.3331, 0.5675, 0.4027], ["H", "2i", 0.2989, 0.2231, 0.5878], ["H", "2i", 0.3784, 0.0218, 0.5947], ["H", "2i", 0.3655, 0.6583, 0.1793], ["H", "2i", 0.4107, 0.0138, 0.9224], ["H", "2i", 0.4024, 0.6535, 0.4999], ["H", "2i", 0.347, 0.8568, 0.1187], ["H", "2i", 0.4239, 0.7161, 0.0392], ["H", "2i", 0.455, 0.7051, 0.3571], ["Hg", "2i", 0.0894, 0.3376, 0.2314], ["C", "2i", 0.0378, 0.7775, 0.4233], ["C", "2i", 0.0162, 0.8481, 0.1143], ["C", "2i", 0.0848, 0.9523, 0.6421], ["C", "2i", 0.1067, 0.0998, 0.5935], ["C", "2i", 0.1208, 0.7031, 0.9788], ["C", "2i", 0.1485, 0.1361, 0.921], ["C", "2i", 0.1679, 0.2026, 0.0084], ["C", "2i", 0.1547, 0.7663, 0.0651], ["C", "2i", 0.1969, 0.8034, 0.3936], ["C", "2i", 0.2035, 0.9555, 0.3447], ["C", "2i", 0.278, 0.1247, 0.5599], ["C", "2i", 0.2987, 0.0518, 0.8676], ["C", "2i", 0.3553, 0.6755, 0.4139], ["C", "2i", 0.3326, 0.7489, 0.1021], ["I", "2i", 0.2048, 0.4914, 0.7144], ["I", "2i", 0.4263, 0.3038, 0.233]], "relaxed_in": "r²SCAN+rVV10", "starting_structure": "a measured one from the Crystallography Open Database"}, "values": {"filled_shells": {"N 2p": {"electrons_per_atom": 3.4, "centre_eV": -3.93, "lower_mark_eV": -8.2, "upper_mark_eV": -0.9}, "H 1s": {"electrons_per_atom": 0.7, "centre_eV": -4.96, "lower_mark_eV": -8.8, "upper_mark_eV": -2.7}, "Hg 5d": {"electrons_per_atom": 9.9, "centre_eV": -5.51, "lower_mark_eV": -6.0, "upper_mark_eV": -3.9}, "C 2p": {"electrons_per_atom": 2.9, "centre_eV": -4.64, "lower_mark_eV": -8.7, "upper_mark_eV": -1.2}, "I 5p": {"electrons_per_atom": 5.5, "centre_eV": -0.7, "lower_mark_eV": -2.6, "upper_mark_eV": -0.1}}, "shares_within_0.3_eV_of_the_valence_band_top_percent": {"I 5p": 86, "C 2p": 6, "N 2p": 3, "Hg 5d": 3, "H 1s": 1, "the rest": 2}, "shares_within_0.3_eV_of_the_conduction_band_bottom_percent": {"C 2p": 35, "I 5p": 16, "N 2p": 15, "H 1s": 3, "the rest": 32}, "shares_of_the_highest_filled_state_percent": {"I 5p": 79, "N 2p": 7, "Hg 5d": 4, "C 2p": 4, "H 1s": 1, "the rest": 4}, "shares_of_the_lowest_empty_state_percent": {"C 2p": 33, "I 5p": 16, "N 2p": 14, "H 1s": 4, "Hg 5d": 1, "the rest": 33}}, "ground_state": {"method": "r²SCAN+rVV10", "program": "our DFT code", "energy_above_hull_meV_per_atom": 145, "magnetic_order": "none"}, "notes_on_the_results": {"notes": ["The remaining notes are on the crystal's structure and ground state.", "The crystal's relaxation moved far from the starting structure.", "Its volume ends 8% smaller and its cell's c ends 6% shorter than in the measured structure from which it began. The calculation leaves out thermal and zero-point expansion.", "The ground state's band edges weren't searched for again with spin–orbit coupling, so its gap with that may be too wide."]}, "run_times": {"this_property": ["Our DFT code, r²SCAN+rVV10 single point with density of states (74 atoms, 36 k-points, 245-point k-mesh for the density of states): 7.9 min on 16 vCPUs (Intel Xeon)."]}}